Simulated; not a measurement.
{"material": "Ir(111) on LaPO₄(010) (monazite structure)", "family": "metal films on oxides and halides", "design": {"metal": "Ir(111)", "substrate": "LaPO4(010)"}, "interface": "Ir(111) on LaPO₄(010) (monazite structure)", "metal_structure": "fcc", "model": "A clean film on a clean face, at 0 K. It is strained to a common cell with at least six of its atoms to a layer, and never to a smaller one or a multiple of that, even where the two lattices match, so it usually meets the face at many different sites. The work of adhesion is the work to part them, or twice the metal's surface energy if that is less. The contact angle follows from it by the Young–Dupré equation.", "method": "r²SCAN+rVV10 with PAW at 450 eV, in the DFT code. The learned potential PET-MAD searched for the face's reconstruction and the film's placing, and DFT relaxed the lowest that it found, with the ceramic's lower half held and the film's outer layers rigid. There is no dipole correction. Each material's crystal and surface energy, and an insulator's band edges, were calculated once beforehand, and aren't among this design's timed runs.", "check_against_measurements": {"summary": "The work of adhesion was compared with published wetting, mostly read at second hand (Harding 1970, Ogino 1973, Li 1992, Gladkikh 2015, and others). Nearly all is of liquid drops, whose works were divided by 0.78, the median ratio of the liquids' measured tensions to the calculated surface energies. On 46 pairs, changes were 0.73 J/m² off, against 0.84 for predicting none, but changes of substrate alone were no better than predicting none, and Fe, Co and Ni on silica came out about 1 J/m² too low. So the least change is supported only for a change of metal. A single contact angle, fitted to all pairs, does better, at 0.60. Pairs that reacted in the laboratory were left out, though some are allowed here, such as Ti on MgO. The angle was not scored, and the height and the barrier are unchecked. Three pairs that were found later, on Y₂O₃ and BaTiO₃, were missed by 0.4 to 0.6 J/m², and leave those figures nearly as they are. Only 16 of the listed crystals were compared, so the rest are unchecked, as are films of Sb, Bi and compounds.", "properties": {"work of adhesion": {"bar": "missed, with an error in a change of 0.73 J/m² where at most 0.45 was allowed, and 73% of signs right where 80% were needed", "least_change_taken_as_resolved": "0.8 J/m²"}}, "failed": {"a work of adhesion's change between two substrates": "an error in a change of 0.68 J/m², against a bar of 0.45 and 0.60 for predicting no change"}}, "known_limit": "The work to part is the strained film's, while the metal's surface energy is the unstrained one. The contact angle, the cap on the work of adhesion and any interface energy therefore mix the two, and may be biased where the strain changes the film's area by over 5%, as it does in this cell. The size of that bias wasn't calculated.", "work_of_adhesion_J_per_m2": 0.64, "work_to_part_J_per_m2": 0.64, "work_to_part_before_sides_relax_J_per_m2": 0.77, "work_to_part_by_PET_MAD_J_per_m2": 0.36, "given_back_as_sides_relax_J_per_m2": {"film": 0.04, "ceramic": 0.09}, "contact_angle_degrees": 141, "metal_surface_energy_J_per_m2": 2.91, "ceramic_surface_energy_mean_of_both_faces_J_per_m2": 0.8, "first_layer_above_highest_ceramic_atom_angstrom": 2.17, "first_layer_to_nearest_ceramic_atom": {"Ir–O": {"least_angstrom": 2.14, "mean_angstrom": 3.2, "film_atoms": 15, "film_atoms_near_the_least": 2, "near_means_within_angstrom": 0.35}, "Ir–La": {"least_angstrom": 3.23, "mean_angstrom": 4.07, "film_atoms": 15, "film_atoms_near_the_least": 2, "near_means_within_angstrom": 0.35}, "Ir–P": {"least_angstrom": 3.26, "mean_angstrom": 4.14, "film_atoms": 15, "film_atoms_near_the_least": 3, "near_means_within_angstrom": 0.35}}, "in_the_top_angstrom_of_a_cell_of_the_bare_face": "2 O and 1 P", "area_angstrom2": 86.2, "film_principal_strains": [-0.0299, -0.069], "angle_as_laid_between_film_shortest_in_plane_bond_and_face_shortest_repeat_degrees": 0.0, "k_mesh": [4, 2, 1], "electron_barrier_with_HSE06_edges_eV": 4.34, "ceramic_HSE06_gap_on_its_mesh_eV": 7.56, "barrier_range_over_the_middle_atoms_eV": 0.28, "barrier_definition": "The bulk's HSE06 conduction edge, lined up on the electrostatic potential at the slab's middle atoms, less the slab's r²SCAN+rVV10 Fermi level. The range is the span of those atoms' line-ups. That span is between single sites of a thin, relaxed slab, and isn't the mean's error. In 173 test designs the innermost atoms alone moved the mean by at most about 0.25 eV.", "bulk_HSE06_and_r2SCAN_edges_seconds_on_16_CPUs": 391, "crystals": ["LaPO₄ is indexed in P21/c, with a = 6.492 Å, b = 7.067 Å, c = 8.277 Å, β = 126.6°, as DFT relaxed it. It started from the Crystallography Open Database's entry 9001647, which PET-MAD relaxed first."], "structure_relaxed_by_PET_MAD": {"cell_angstrom": [[-4.403, -5.209, 0.0], [7.749, -10.419, 0.0], [0.0, 0.0, 34.337]], "elements": ["O", "O", "O", "O", "La", "La", "P", "P", "O", "O", "O", "O", "O", "O", "O", "O", "P", "P", "La", "La", "O", "O", "O", "O", "O", "O", "O", "O", "La", "La", "P", "P", "O", "O", "O", "O", "O", "O", "O", "O", "P", "P", "La", "La", "O", "O", "O", "O", "O", "O", "O", "O", "La", "La", "P", "P", "O", "O", "O", "O", "O", "O", "O", "O", "P", "P", "La", "La", "O", "O", "O", "O", "O", "O", "O", "O", "La", "La", "P", "P", "O", "O", "O", "O", "O", "O", "O", "O", "P", "P", "La", "La", "O", "O", "O", "O", "Ir", "Ir", "Ir", "Ir", "Ir", "Ir", "Ir", "Ir", "Ir", "Ir", "Ir", "Ir", "Ir", "Ir", "Ir", "Ir", "Ir", "Ir", "Ir", "Ir", "Ir", "Ir", "Ir", "Ir", "Ir", "Ir", "Ir", "Ir", "Ir", "Ir", "Ir", "Ir", "Ir", "Ir", "Ir", "Ir", "Ir", "Ir", "Ir", "Ir", "Ir", "Ir", "Ir", "Ir", "Ir", "Ir", "Ir", "Ir", "Ir", "Ir", "Ir", "Ir", "Ir", "Ir", "Ir", "Ir", "Ir", "Ir", "Ir", "Ir"], "positions_angstrom": [[-1.736, -5.684, 5.5], [2.139, -10.893, 5.5], [0.657, -6.499, 6.146], [4.531, -11.709, 6.146], [-2.857, -3.864, 6.584], [1.017, -9.073, 6.584], [-0.849, -6.452, 6.48], [3.025, -11.661, 6.48], [3.495, -5.45, 6.805], [7.369, -10.659, 6.805], [-1.267, -7.938, 6.654], [2.608, -13.147, 6.654], [-0.72, -2.805, 6.962], [3.155, -8.014, 6.962], [-0.926, -5.627, 7.815], [2.948, -10.836, 7.815], [-0.388, -1.489, 7.71], [3.487, -6.699, 7.71], [1.369, -4.27, 7.718], [5.243, -9.479, 7.718], [1.0, -1.769, 8.296], [4.874, -6.979, 8.296], [2.429, -6.371, 8.793], [6.303, -11.581, 8.793], [-3.036, -4.038, 8.957], [0.838, -9.247, 8.957], [-1.579, -8.7, 9.569], [2.296, -13.91, 9.569], [-1.92, -6.073, 10.035], [1.954, -11.283, 10.035], [-0.125, -8.757, 10.058], [3.749, -13.967, 10.058], [0.321, -4.531, 10.044], [4.196, -9.74, 10.044], [0.218, -7.334, 10.494], [4.092, -12.543, 10.494], [0.538, -2.122, 10.982], [4.413, -7.331, 10.982], [3.854, -15.007, 11.201], [-0.02, -9.798, 11.201], [0.166, -3.577, 11.26], [4.04, -8.786, 11.26], [2.226, -6.144, 11.27], [6.1, -11.353, 11.27], [-1.34, -3.531, 11.612], [2.534, -8.741, 11.612], [1.051, -4.177, 12.364], [4.926, -9.386, 12.364], [-1.58, -6.242, 12.478], [2.295, -11.452, 12.478], [0.813, -6.89, 13.229], [4.681, -12.099, 13.235], [-2.759, -4.276, 13.57], [1.118, -9.489, 13.591], [-0.688, -6.829, 13.582], [3.177, -12.048, 13.584], [3.33, -5.81, 13.708], [-0.524, -0.624, 13.623], [-1.065, -8.28, 13.874], [2.8, -13.5, 13.865], [-0.74, -3.08, 14.383], [3.103, -8.275, 14.391], [-0.827, -5.868, 14.798], [3.022, -11.092, 14.798], [-0.406, -1.643, 14.786], [3.451, -6.858, 14.852], [1.422, -4.346, 14.823], [5.263, -9.553, 14.803], [1.066, -1.686, 15.229], [4.93, -6.929, 15.266], [2.536, -6.372, 15.984], [6.402, -11.554, 15.888], [-3.005, -4.036, 16.027], [0.88, -9.278, 16.093], [-1.535, -8.591, 16.56], [2.304, -13.843, 16.566], [-1.929, -6.131, 17.093], [1.929, -11.358, 17.115], [-0.162, -8.898, 17.18], [3.709, -14.109, 17.132], [0.5, -4.861, 17.111], [4.188, -9.934, 17.012], [0.189, -7.58, 17.909], [4.043, -12.777, 17.843], [0.673, -2.449, 18.054], [4.528, -7.615, 18.148], [-4.033, -4.931, 18.04], [-0.22, -10.129, 18.103], [0.24, -3.898, 18.29], [4.093, -9.083, 18.3], [2.306, -6.522, 18.508], [6.199, -11.739, 18.352], [-1.266, -3.912, 18.543], [2.619, -9.065, 18.71], [1.085, -4.549, 19.436], [5.036, -9.833, 19.266], [2.234, -13.09, 22.137], [-1.216, -15.813, 22.165], [-0.31, -13.421, 22.13], [3.834, -14.993, 21.572], [0.399, -17.787, 22.096], [1.236, -15.387, 21.247], [5.144, -17.195, 22.148], [1.888, -19.911, 22.125], [2.802, -17.566, 21.301], [6.742, -19.272, 22.142], [3.324, -22.062, 22.139], [4.348, -19.695, 21.425], [8.407, -21.391, 22.155], [4.87, -24.164, 22.126], [5.877, -21.775, 22.093], [1.024, -14.051, 24.38], [1.965, -11.568, 24.385], [-1.5, -14.342, 24.369], [2.444, -16.104, 23.445], [3.477, -13.7, 24.392], [0.093, -16.437, 24.439], [4.048, -18.134, 24.379], [4.942, -15.741, 24.389], [1.589, -18.486, 24.391], [5.592, -20.238, 24.335], [6.568, -17.828, 24.381], [3.091, -20.596, 24.38], [7.202, -22.338, 24.383], [8.133, -19.907, 24.394], [4.682, -22.673, 24.379], [-0.165, -14.946, 26.623], [0.786, -12.515, 26.623], [1.737, -10.084, 26.623], [1.385, -17.03, 26.623], [2.336, -14.599, 26.623], [3.286, -12.168, 26.623], [2.934, -19.114, 26.623], [3.885, -16.683, 26.623], [4.836, -14.252, 26.623], [4.484, -21.198, 26.623], [5.435, -18.767, 26.623], [6.386, -16.336, 26.623], [6.034, -23.282, 26.623], [6.985, -20.85, 26.623], [7.936, -18.419, 26.623], [2.136, -13.094, 28.836], [-1.316, -15.872, 28.836], [-0.365, -13.441, 28.836], [3.686, -15.178, 28.836], [0.234, -17.956, 28.836], [1.185, -15.525, 28.836], [5.236, -17.262, 28.836], [1.784, -20.04, 28.836], [2.735, -17.609, 28.836], [6.785, -19.346, 28.836], [3.334, -22.124, 28.836], [4.285, -19.693, 28.836], [8.335, -21.429, 28.836], [4.883, -24.208, 28.836], [5.834, -21.777, 28.836]]}, "structure_relaxed_by_DFT": {"cell_angstrom": [[-4.403, -5.209, 0.0], [7.749, -10.419, 0.0], [0.0, 0.0, 34.337]], "elements": ["O", "O", "O", "O", "La", "La", "P", "P", "O", "O", "O", "O", "O", "O", "O", "O", "P", "P", "La", "La", "O", "O", "O", "O", "O", "O", "O", "O", "La", "La", "P", "P", "O", "O", "O", "O", "O", "O", "O", "O", "P", "P", "La", "La", "O", "O", "O", "O", "O", "O", "O", "O", "La", "La", "P", "P", "O", "O", "O", "O", "O", "O", "O", "O", "P", "P", "La", "La", "O", "O", "O", "O", "O", "O", "O", "O", "La", "La", "P", "P", "O", "O", "O", "O", "O", "O", "O", "O", "P", "P", "La", "La", "O", "O", "O", "O", "Ir", "Ir", "Ir", "Ir", "Ir", "Ir", "Ir", "Ir", "Ir", "Ir", "Ir", "Ir", "Ir", "Ir", "Ir", "Ir", "Ir", "Ir", "Ir", "Ir", "Ir", "Ir", "Ir", "Ir", "Ir", "Ir", "Ir", "Ir", "Ir", "Ir", "Ir", "Ir", "Ir", "Ir", "Ir", "Ir", "Ir", "Ir", "Ir", "Ir", "Ir", "Ir", "Ir", "Ir", "Ir", "Ir", "Ir", "Ir", "Ir", "Ir", "Ir", "Ir", "Ir", "Ir", "Ir", "Ir", "Ir", "Ir", "Ir", "Ir"], "positions_angstrom": [[-1.736, -5.684, 5.5], [2.139, -10.893, 5.5], [0.657, -6.499, 6.146], [4.531, -11.709, 6.146], [-2.857, -3.864, 6.584], [1.017, -9.073, 6.584], [-0.849, -6.452, 6.48], [3.025, -11.661, 6.48], [3.495, -5.45, 6.805], [7.369, -10.659, 6.805], [-1.267, -7.938, 6.654], [2.608, -13.147, 6.654], [-0.72, -2.805, 6.962], [3.155, -8.014, 6.962], [-0.926, -5.627, 7.815], [2.948, -10.836, 7.815], [-0.388, -1.489, 7.71], [3.487, -6.699, 7.71], [1.369, -4.27, 7.718], [5.243, -9.479, 7.718], [1.0, -1.769, 8.296], [4.874, -6.979, 8.296], [2.429, -6.371, 8.793], [6.303, -11.581, 8.793], [-3.036, -4.038, 8.957], [0.838, -9.247, 8.957], [-1.579, -8.7, 9.569], [2.296, -13.91, 9.569], [-1.92, -6.073, 10.035], [1.954, -11.283, 10.035], [-0.125, -8.757, 10.058], [3.749, -13.967, 10.058], [0.321, -4.531, 10.044], [4.196, -9.74, 10.044], [0.218, -7.334, 10.494], [4.092, -12.543, 10.494], [0.538, -2.122, 10.982], [4.413, -7.331, 10.982], [3.854, -15.007, 11.201], [-0.02, -9.798, 11.201], [0.166, -3.577, 11.26], [4.04, -8.786, 11.26], [2.226, -6.144, 11.27], [6.1, -11.353, 11.27], [-1.34, -3.531, 11.612], [2.534, -8.741, 11.612], [1.051, -4.177, 12.364], [4.926, -9.386, 12.364], [-1.58, -6.242, 12.478], [2.295, -11.452, 12.478], [0.816, -6.884, 13.229], [4.684, -12.097, 13.234], [-2.756, -4.284, 13.567], [1.124, -9.492, 13.576], [-0.69, -6.839, 13.581], [3.178, -12.054, 13.584], [3.358, -5.84, 13.66], [-0.517, -0.64, 13.601], [-1.058, -8.296, 13.861], [2.808, -13.511, 13.857], [-0.736, -3.103, 14.366], [3.121, -8.305, 14.373], [-0.836, -5.886, 14.8], [3.022, -11.104, 14.803], [-0.392, -1.665, 14.759], [3.47, -6.88, 14.809], [1.422, -4.364, 14.787], [5.278, -9.57, 14.781], [1.08, -1.704, 15.198], [4.936, -6.946, 15.261], [2.53, -6.384, 15.92], [6.413, -11.576, 15.861], [-2.999, -4.067, 16.029], [0.896, -9.292, 16.052], [-1.536, -8.64, 16.556], [2.313, -13.871, 16.552], [-1.93, -6.168, 17.1], [1.949, -11.389, 17.128], [-0.147, -8.934, 17.14], [3.709, -14.148, 17.125], [0.49, -4.896, 17.062], [4.329, -10.062, 17.035], [0.208, -7.618, 17.871], [4.041, -12.818, 17.846], [0.617, -2.454, 17.93], [4.54, -7.692, 18.101], [-4.038, -4.964, 18.043], [-0.178, -10.175, 18.055], [0.236, -3.909, 18.219], [4.167, -9.17, 18.288], [2.308, -6.536, 18.375], [6.174, -11.78, 18.271], [-1.267, -3.947, 18.509], [2.677, -9.216, 18.637], [1.118, -4.468, 19.361], [5.139, -9.865, 19.295], [2.023, -12.999, 21.556], [-1.446, -15.787, 21.584], [-0.489, -13.341, 21.603], [3.573, -15.087, 21.531], [0.114, -17.879, 21.53], [1.053, -15.42, 21.413], [5.125, -17.177, 21.524], [1.662, -19.958, 21.544], [2.616, -17.526, 21.506], [6.675, -19.262, 21.578], [3.218, -22.058, 21.557], [4.173, -19.62, 21.427], [8.216, -21.347, 21.54], [4.763, -24.133, 21.557], [5.722, -21.711, 21.575], [0.881, -13.961, 23.792], [1.829, -11.529, 23.798], [-1.62, -14.308, 23.815], [2.419, -16.05, 23.734], [3.379, -13.62, 23.786], [-0.07, -16.394, 23.773], [3.974, -18.143, 23.729], [4.924, -15.701, 23.78], [1.476, -18.475, 23.79], [5.529, -20.215, 23.808], [6.469, -17.781, 23.796], [3.026, -20.557, 23.772], [7.077, -22.296, 23.826], [8.029, -19.865, 23.799], [4.573, -22.641, 23.801], [-0.269, -14.904, 26.053], [0.682, -12.473, 26.053], [1.632, -10.042, 26.053], [1.28, -16.988, 26.053], [2.231, -14.557, 26.053], [3.182, -12.126, 26.053], [2.83, -19.072, 26.053], [3.781, -16.641, 26.053], [4.732, -14.21, 26.053], [4.38, -21.156, 26.053], [5.331, -18.725, 26.053], [6.282, -16.294, 26.053], [5.93, -23.24, 26.053], [6.881, -20.808, 26.053], [7.832, -18.377, 26.053], [2.032, -13.052, 28.267], [-1.42, -15.83, 28.267], [-0.469, -13.399, 28.267], [3.582, -15.136, 28.267], [0.13, -17.914, 28.267], [1.081, -15.483, 28.267], [5.131, -17.22, 28.267], [1.68, -19.998, 28.267], [2.631, -17.567, 28.267], [6.681, -19.303, 28.267], [3.23, -22.082, 28.267], [4.18, -19.651, 28.267], [8.231, -21.387, 28.267], [4.779, -24.166, 28.267], [5.73, -21.734, 28.267]]}, "run_times": ["search of a film's placings with PET-MAD (156 atoms): 211 s on 16 vCPUs (AMD EPYC).", "r²SCAN+rVV10 relaxation of a slab, 5 runs (60 to 156 atoms): 43 to 3,820 s each on 16 vCPUs (AMD EPYC, Intel Xeon).", "r²SCAN+rVV10 levels of a slab (156 atoms): 114 s on 16 vCPUs (AMD EPYC)."]}